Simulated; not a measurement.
{"formula": "CsCo2InCl8", "space_group": "R-3", "property": "relaxed structure and formation energy", "method": {"name": "r²SCAN+U+rVV10 (U = 2.3 eV on Co)", "program": "dft", "known_error": "On oxides and halides with a U in our tests, it missed measured formation enthalpies by 0.03 eV per atom and volumes by 2% on average. Its competing phases and elements may have used any of our builds. Put on one zero, their energies agreed within 0.13 meV per atom in nine of ten, but about one magnetic run in fifty ended in another state."}, "notes": ["A learned potential took the relaxation's first steps, and DFT finished it. No distortion of lower symmetry was looked for, except any that an order of spins or orbitals brings, so the crystal may be unstable against one.", "The hull is built from a list of measured and predicted phases of these elements, in the same method. Most of those were relaxed by a learned potential and then loosely by DFT, which in a few left the potential's cell as it was.", "The energies of the metals with a U, and of O₂, F₂ and Cl₂, each have a shift that is fitted to measured formation enthalpies.", "A label such as Cl1 counts that element's sites, in the structure's order.", "The formation energy is relative to bcc Cs, Co's fitted energy, fcc In and Cl₂'s fitted energy.", "Our list of phases has no other structure of this formula, so none was compared.", "In our tests on five chlorides and bromides, the gap in r²SCAN with a U was up to 1.5 eV too narrow.", "r²SCAN+U+rVV10 can choose the wrong magnetic order, or give one to a crystal that really has none."], "caution": "Some of these results are doubtful; see the notes after them.", "values": {"formation_energy_eV_per_atom": -1.349, "energy_above_hull_meV_per_atom": 61, "band_gap_eV": 2.85, "gap_is_direct": false, "least_direct_gap_eV": 2.88, "density_g_per_cm3": 3.44, "volume_Å3_per_atom": 26.12, "magnetic_order": "antiferromagnetic", "kind_of_order_is_decided_in_this_method": false, "net_moment_μB_per_formula_unit": 0.0, "dimensions_of_bonding": 3, "is_polar": false, "nearest_neighbours_Å": {"Co–Cl": 2.2, "In–Cl": 2.53, "Cs–Cl": 3.65}, "neighbours": {"Cs": "12 Cl (6 at 3.65 and 6 at 3.71 Å) [CsCl₁₂ cuboctahedron]", "Co": "4 Cl (1 at 2.20 and 3 at 2.31 Å) [CoCl₄ tetrahedron]", "In": "6 Cl at 2.53 Å [InCl₆ octahedron]", "Cl1": "1 Co at 2.20 Å and 3 Cs at 3.65 Å", "Cl2": "1 Co at 2.31 Å, 1 In at 2.53 Å (Co–Cl–In 122°) and 1 Cs at 3.71 Å"}, "lowest_mixture_of_other_formulas": [{"formula": "CoCl2", "space_group": "R-3m", "share_of_atoms": 0.5, "formation_energy_eV_per_atom": -1.06, "structure_is_from": "the Materials Project"}, {"formula": "Cs3In2Cl9", "space_group": "R-3c", "share_of_atoms": 0.389, "formation_energy_eV_per_atom": -1.87, "structure_is_from": "the Materials Project"}, {"formula": "InCl3", "space_group": "C2/m", "share_of_atoms": 0.111, "formation_energy_eV_per_atom": -1.377, "structure_is_by_analogy": true}], "energy_above_that_mixture_meV_per_atom": 61}, "structure": {"cell": {"a": 6.305, "c": 27.314}, "sites": [["Cs", "3a", 0, 0, 0], ["Co", "6c", 0, 0, 0.2452], ["In", "3b", 0, 0, 0.5], ["Cl", "6c", 0, 0, 0.3259], ["Cl", "18f", 0.017, 0.336, 0.5534]], "relaxed_in": "r²SCAN+U+rVV10 (U = 2.3 eV on Co)", "before_relaxation": {"source": "a calculated one from the Alexandria database", "space_group": "R-3", "cell": {"a": 6.415, "c": 30.254}, "sites": [["Cs", "3a", 0, 0, 0], ["Co", "6c", 0, 0, 0.239], ["In", "3b", 0, 0, 0.5], ["Cl", "6c", 0, 0, 0.3115], ["Cl", "18f", 0.0021, 0.3272, 0.55]]}}, "notes_on_the_results": {"notes": ["The lowest orders that were compared lie within 1 meV per magnetic atom of each other, so in this method the crystal would order only below about 10 K, if at all, unless other pairs of spins couple more strongly.", "Through its 4 Cl, Co shares corners with 3 In. Through its 6 Cl, In shares corners with 6 Co. That count leaves out Cs.", "The magnetic order is undecided, since the lowest states are too close to rank with confidence.", "The gap depends on the order: in r²SCAN+U+rVV10 and on the same k-points, another state, with a net moment of 6.0 μB per formula unit, has a gap that is 0.19 eV narrower.", "Occupations of the d shells' natural orbitals, out of 1 for each spin, with U = 2.3 eV on Co: Co, majority 1.00 × 2, 0.99 × 3 and minority 0.99 × 2, 0.14, 0.10 × 2.", "The electrons with a U may settle in several states, and this is the lowest that a search found in this cell.", "The band gap is indirect, from a point near k = (0.32, 0.32, 0.05) to Γ. The least direct gap lies at Γ. Here k is in the reciprocal axes of the conventional cell."]}, "run_times": {"relaxation_and_ground_state": ["The learned potential PET-OMat, first guess at the structure, which DFT may not use (12 atoms): 12 s on 4 vCPUs (Intel Xeon).", "r²SCAN+U+rVV10 single point, 7 runs (12 atoms, spin-polarised): from 10 s (32 k-points) to 20 s (25 k-points, light settings) on 4 vCPUs, summing to 85 s.", "r²SCAN+U+rVV10 single point, 15 runs (spin-polarised): from 6 s (24 atoms, 16 k-points, light settings) to 26 s (24 atoms, 54 k-points, light settings) on 16 vCPUs (Intel Xeon), summing to 3.3 min.", "r²SCAN+U+rVV10 search for the lowest filling of the orbitals, 2 runs (12 atoms, 16 k-points, spin-polarised, light settings): 24 to 76 s each on 4 vCPUs (AMD EPYC).", "r²SCAN+U+rVV10 relaxation, 2 runs (12 atoms, 32 k-points, spin-polarised): 9 s (2 steps) and 27 s (7 steps) on 16 vCPUs.", "r²SCAN+U+rVV10 single point (12 atoms, 32 k-points, light settings): 18 s on 4 vCPUs (Intel Xeon).", "r²SCAN+U+rVV10 single point with band energies, 3 runs (12 atoms, 196 k-points, spin-polarised): from 21 s (bands at 51 k-points) to 29 s (bands at 25 k-points) on 16 vCPUs (Intel Xeon), summing to 76 s.", "Together these used 97 vCPU-minutes."]}}